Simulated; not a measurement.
{"formula": "La4IrPdTe2", "space_group": "P2/m", "property": "orbital make-up of the electronic states", "method": {"name": "r²SCAN+rVV10, with Löwdin's projections of the states", "program": "our DFT code", "known_error": "In our tests on 61 crystals, our DFT code and VASP agreed within 0.05 eV on a centre and 1 point on a share nine times in ten, but another choice of orbitals often changes a share by 10 to 60% of itself, and typically moves a centre by 0.1 eV, or by 0.3 for an early metal's d and 0.7 for a metal's p."}, "notes": ["Our DFT code projects the states on free atoms' orbitals, made orthogonal by Löwdin's method, and our own script averages over energy, so counts and shares are approximate.", "The values leave out spin–orbit coupling."], "caution": "The crystal's structure or ground state is in some doubt; see the notes after the results.", "values": {"filled_shells": null, "shares_at_the_fermi_level_percent": null}, "structure": {"cell": {"a": 7.432, "b": 4.285, "c": 8.029, "beta": 107.47}, "sites": [["La", "2m", 0.2496, 0, 0.786], ["La", "2n", 0.2296, 0.5, 0.2121], ["Ir", "1a", 0, 0, 0], ["Pd", "1e", 0.5, 0.5, 0], ["Te", "1f", 0, 0.5, 0.5], ["Te", "1g", 0.5, 0, 0.5]], "relaxed_in": "r²SCAN+rVV10", "starting_structure": "a calculated one from the Alexandria database"}, "ground_state": {"method": "r²SCAN+rVV10", "program": "our DFT code", "energy_above_hull_meV_per_atom": 56, "magnetic_order": "ferromagnetic", "kind_of_order_is_decided_in_this_method": false}, "notes_on_the_results": {"notes": ["A run for this analysis departs from the ground state's: a moment differs by 0.25 μB. So one of the two isn't converged, or they are in different states. For that reason its figures, which follow, don't count as the crystal's values. Filled states per atom, of the shells that this analysis covers, with their centre, and in brackets their mean energies around the 10% and the 90% mark: La 5d, 2.0 electrons at −2.55 eV (−5.11 to −0.20); La 4f, 0.2 electrons at −2.24 eV (−3.52 to −0.25); Ir 5d, 8.0 electrons at −2.56 eV (−3.23 to −2.03); Pd 4d, 9.2 electrons at −3.52 eV (−3.90 to −2.93); Te 5s, 1.6 electrons at −11.42 eV (−11.66 to −10.92); Te 5p, 4.4 electrons at −3.09 eV (−4.14 to −1.89). Energies are from the Fermi level, and states are counted down to −12 eV, or −17 for La 5d, Te 5s and Te 5p. A shell may have gaps between its marks, and a little weight in a distant band can pull either one far out. The d shell of La is wide enough to take in part of its neighbours' states, so its count can be too high. The f shell of La is empty in the free atom, so what is counted in it is mixed in from other states, and depends much on the projection.", "A run for this analysis departs from the ground state's: a moment differs by 0.25 μB. So one of the two isn't converged, or they are in different states. For that reason its figures, which follow, don't count as the crystal's values. States at the Fermi level, per eV and per atom of each element: La 5d 0.952, La 4f 0.096, Ir 5d 0.113, Pd 4d 0.055, Te 5s 0.012 and Te 5p 0.223. So the states there are 63% La 5d, 6% La 4f, 2% Ir 5d, 1% Pd 4d, 7% Te 5p and 20% in other orbitals. The d shell of La is wide enough to take in part of its neighbours' states, so its share can be too high. The f shell of La is empty in the free atom, so its share depends much on the projection. All the states, of both spins, per eV and atom: 0.758 at the Fermi level. Below it they average 0.730 over 0.3 eV and 0.250 over 1.5 eV, and above it 0.488 and 0.810. Within 1.5 eV of the Fermi level, and averaged over about 0.1 eV, that density is highest (1.48) at +1.10 eV, and stays above half of that from +0.43 to +1.23 eV. Unaveraged, it is under 0.002, as in a gap or a very light band, from about −1.46 to −1.16 eV.", "The remaining notes are on the crystal's structure and ground state.", "DFT often gives a metal weak moments that the real one lacks, so this one's may not be real."]}, "run_times": {"this_property": ["Our DFT code, r²SCAN+rVV10 single point with density of states, 2 runs (8 atoms, 1,350-point k-mesh for the density of states, spin-polarised): 1.9 min (200 k-points) and 3.2 min (728 k-points) on 16 vCPUs (AMD EPYC)."]}}